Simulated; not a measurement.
{"formula": "Sb2O2S", "space_group": "P2_1/m", "property": "lattice thermal conductivity", "of": {"temperature_K": 300}, "method": {"name": "harmonic phonons by finite displacements in r²SCAN+rVV10", "program": "Our DFT code for the forces and phonopy 4.13 for the interpolation, with our own scripts for the force constants and sums", "known_error": "In our tests of r²SCAN, 11 of 136 crystals with a measured structure had an imaginary mode, and in 7 crystals whose lowest mode was at 20i to 73i cm⁻¹, VASP's lay within 9 cm⁻¹ of it."}, "notes": ["Wavevectors q are in the reciprocal axes of the conventional cell.", "The values leave out spin–orbit coupling.", "The remaining notes are on the crystal's structure and ground state.", "The gap in r²SCAN+rVV10 is typically 20 to 30% too narrow, by our tests."], "values": {"conductivity_W_per_m_K": null}, "structure": {"cell": {"a": 5.686, "b": 3.469, "c": 10.946, "beta": 101.26}, "sites": [["Sb", "2e", 0.0136, 0.25, 0.3105], ["Sb", "2e", 0.7531, 0.25, 0.9357], ["O", "2e", 0.1034, 0.25, 0.9349], ["O", "2e", 0.2408, 0.25, 0.1894], ["S", "2e", 0.7515, 0.25, 0.565]], "relaxed_in": "r²SCAN+rVV10", "starting_structure": "a calculated one from the Alexandria database"}, "ground_state": {"method": "r²SCAN+rVV10", "program": "our DFT code", "energy_above_hull_meV_per_atom": 117, "magnetic_order": "none"}, "notes_on_the_results": {"notes": ["No conductivity was calculated, since the Boltzmann equation needs every phonon to be real.", "There are imaginary modes at 8 of the 8 wavevectors that were calculated. The lowest calculated mode is 105i cm⁻¹ at q = (1/2, 1/2, 0). It has 52% of its kinetic energy on O and 38% on Sb. O moves furthest. So the crystal would distort at 0 K, unless zero-point motion prevents it. Heat can make such a structure stable, which harmonic phonons can't show.", "The remaining notes are on the crystal's structure and ground state.", "Another structure of this formula, one built by analogy with a form of Bi₂O₂S, in space group Pnnm, whose strongest bonds, judged by their lengths, form a three-dimensional network, lies 28 meV per atom below the crystal."]}, "run_times": {"this_property": ["Our DFT code, r²SCAN+rVV10 single point (10 atoms, 144 k-points): 35 s on 4 vCPUs (Intel Xeon).", "Our DFT code, r²SCAN+rVV10 single point, 82 runs: from 5 s (10 atoms, 144 k-points) to 43 s (20 atoms, 72 k-points) on 16 vCPUs, summing to 18 min.", "Our DFT code, r²SCAN DFPT permittivity and Born charges with their ground state (10 atoms, 64 k-points, further k-points of its own for the field's response): 15 s on 16 vCPUs (AMD EPYC).", "phonopy, phonon spectrum and thermal properties from given force constants (10 atoms): 2 s on 4 vCPUs (Intel Xeon).", "phonopy, phonon density of states from given force constants (10 atoms): 2 s on 4 vCPUs (Intel Xeon).", "Together these used 5.0 vCPU-hours."]}}